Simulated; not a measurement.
{"formula": "Er2Ni2In", "space_group": "P4/mbm", "property": "optical response and colour of a metal", "method": {"name": "r²SCAN", "program": "our DFT code", "known_error": "In our tests on 21 metals, its reflectance near 633 nm missed the measured one by 4 percentage points in the median, but by 19 to 28 in copper, TiN and AuAl₂, and in an earlier test by 38 in VN."}, "notes": ["The spectrum is that of independent particles, without local fields or spin–orbit coupling. The free electrons' damping isn't calculated, but taken as 0.1 eV. The transitions between bands are smeared by 0.1 eV, and their lifetimes, which would smooth peaks and dips, are left out.", "A reflectance is a flat surface's at normal incidence, and the colour is that of its mirror reflection in daylight. They and ε are means over polarisations. The film is free-standing and has that mean ε, and the sunlight is AM1.5G. The sphere is far smaller than the wavelength, and a value for a range is a mean over photon energy.", "The 4f electrons of Er are held in the core, so every transition from or to them is missing.", "The lowest plasmon is taken as the first energy at which ε₁ rises through zero with an ε₂ under 2, or under 5 if that zero is sharp. The strongest peak of energy loss can lie far higher. Over 8 eV ε₁ often grazes zero, so the plasmon can be many eV wide, and another zero could have counted. Its energy hasn't been tested against measurement.", "The remaining notes are on the crystal's structure and ground state.", "A real form can lie above another if it is made at high pressure or temperature. DFT can also misrank two forms, as r²SCAN puts rutile above anatase, and hcp Co above bcc.", "Er is calculated as trivalent, with its 4f electrons held in the core, so their moment and levels are left out. Its PAW file is pslibrary's, regenerated with an added f projector that was set by agreement with VASP."], "structure": {"cell": {"a": 7.312, "c": 3.566}, "sites": [["Er", "4g", 0.1752, 0.6752, 0], ["Ni", "4h", 0.3808, 0.8808, 0.5], ["In", "2b", 0, 0, 0.5]], "relaxed_in": "r²SCAN", "starting_structure": "a calculated one from the Materials Project"}, "values": {"unscreened_plasma_energy_of_free_electrons_eV": 3.93, "least_unscreened_plasma_energy_over_polarisations_eV": 3.55, "polarisation_of_plasmon_and_onset": "along c", "lowest_plasmon_eV": 14.0, "interband_onset_eV": null, "reflectance_percent": {"450 nm": 53, "550 nm": 57, "633 nm": 57, "650 nm": 57}, "permittivity_at_633_nm": {"ε1": -3.8, "ε2": 18}, "interband_ε2": {"0.5 eV": 76, "0.75 eV": 60, "1 eV": 34, "1.25 eV": 32, "1.5 eV": 24, "2 eV": 18, "3 eV": 12, "5 eV": 6.7}, "plasmonic_quality_−ε1/ε2_at_633_nm": 0.21, "colour_CIELAB": {"L*": 80, "a*": 0, "b*": 3, "C*": 3}, "sunlight_absorbed_by_an_opaque_piece_percent": 38, "daylight_through_a_10_nm_film_percent": 26, "width_of_hyperbolic_range_eV": 0.0, "absorption_of_a_small_sphere_in_water_um2_per_um3": {"400 to 700 nm": 18, "700 to 1350 nm": 5.3}, "mean_interband_ε2_from_800_to_2500_nm": 43}, "ground_state": {"method": "r²SCAN", "program": "our DFT code", "energy_above_hull_meV_per_atom": 29, "magnetic_order_without_4f_moments": "none"}, "notes_on_the_results": {"notes": ["The free electrons' plasma energy is 3.93 eV (3.6 across c and 4.6 along c). The plasmon is given for light polarised along c, where the crystal conducts best. With the transitions between bands, the lowest plasmon lies at 14.00 eV, where that polarisation's ε₁ rises through zero and ε₂, with the free electrons' part, is 0.54.", "For light polarised along c, the ε₂ of the transitions between bands is already over 1 at 0.3 eV, the lowest energy that is looked at, so no onset is given. A clear window, in which it stays under 1 just above the plasmon, is looked for only where the plasmon lies under 5 eV.", "At 633 nm, depending on the polarisation, it reflects 54% across c and 64% along c, a contrast of 10 points.", "The absorption of a small sphere of it in water has no strong, clear peak between 0.5 and 5 eV, but rises to 76 μm² per μm³ by 5 eV. The sphere's plasmon needs ε₁ near −3.5 and a small ε₂.", "The remaining notes are on the crystal's structure and ground state.", "The crystal lies 29 meV per atom above another structure of this formula, one from the Materials Project in space group Cmmm."]}, "run_times": {"this_property": ["Our DFT code, r²SCAN single point with independent-particle optics (10 atoms, 300 k-points, 150-point k-mesh for the optics, 170 bands, k·p interpolation between the k-points): 1.8 min on 4 vCPUs (AMD EPYC)."]}}